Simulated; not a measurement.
{"formula": "CrNbGaC", "space_group": "P6_3/mmc", "property": "random alloy", "of": {"alloy": "(Cr1-xNbx)2GaC", "x": 0.5}, "method": {"name": "r²SCAN on a special quasirandom cell of 64 atoms, at 0 K and without the entropy of mixing", "program": "The DFT code, and icet 4.0 for the arrangement", "known_error": "We have no test on such alloys, and in our tests on eight alloys of two metals, the mixing energy missed the measured or fitted one by 17 meV per atom on average, and by 48 in Cu–Au."}, "notes": ["In our tests on metals, r²SCAN made strong magnets' moments 14% too large on average, and gave moments to many that have no magnetic order, which can also shift a mixing energy.", "The distances are means over each shared site's 3 nearest atoms.", "r²SCAN puts the magnetic metals Cr, Fe and Co too low in energy beside many of their compounds, so one that has been made can seem unstable, most of all where that element is among its competing phases. In our tests, the formation energies of CoSb, Co₂P, Zr₂Co, HfCo₂, FeGe, FeSi and Cr₃Si lay about 0.1 to 0.2 eV per atom above measured ones, but those of Pt's alloys with Cr or Fe (CrPt₃, FePt, FePt₃ and Fe₃Pt) lay about as far below."], "values": {"mixing_energy_meV_per_atom": 48.6, "interaction_parameter_eV_per_shared_site": 0.389, "formation_energy_eV_per_atom": -0.306, "net_spin_moment_μB_per_atom": null, "mean_sizes_of_spin_moments_in_atomic_spheres_μB": {"Cr": 1.86, "Ga": 0.05}, "density_g_per_cm3": 7.11, "volume_Å3_per_atom": 13.23, "volume_above_vegards_law_percent": 0.9, "mean_nearest_neighbour_distances_Å": {"Cr–C": 2.04, "Nb–C": 2.16}}, "structure": {"cell": {"a": 3.059, "c": 13.053}, "sites": [[{"Cr": 0.5, "Nb": 0.5}, "4f", "1/3", "2/3", 0.5868], ["Ga", "2c", "1/3", "2/3", 0.25], ["C", "2a", 0, 0, 0]], "relaxed_in": "r²SCAN", "starting_structure": "one between the relaxed Cr2GaC and Nb2GaC, both begun in the structure of Cr2GaC, which is a calculated one from the Materials Project"}, "ground_state": {"method": "r²SCAN", "program": "dft", "energy_above_hull_meV_per_atom": 79}, "notes_on_the_results": {"notes": ["Among measured and predicted phases the hull is of Nb6C5 (P3_112), CrGa (P4/mmm), Cr2GaC (P6_3/mmc) and CrGa4 (Im-3m), and lies 30 meV per atom below the end members in this structure, from which the mixing energy is taken.", "The mixing energy takes the end members on the cell's own k-points, and would be 48.1 meV per atom with them on their usual meshes. In our tests on small cells of metals, the k-points left errors of up to 4 meV per atom in the mixing energy.", "The cell's spins were started in the antiferromagnetic order that was found for Cr2GaC. No other start was tried, so a lower state may exist, and a real alloy's spins may be disordered. The mixing energy is taken from each end member's own lowest state, which for Nb2GaC has no moments.", "The cell's net moment of 0.10 μB per atom doesn't count as a value, since it depends on how this one arrangement shares the atoms between the two directions of spin.", "The structure is the supercell's average, in Cr2GaC's symmetry, and the atoms lie up to 0.27 Å from its sites. A learned potential took the relaxation's first steps, and DFT finished it.", "The formation energy is relative to antiferromagnetic bcc Cr, bcc Nb, α-Ga and graphite."]}, "run_times": {"this_property": ["r²SCAN single point, 17 runs (8 atoms): from 6 s (128 k-points, spin-polarised) to 20 s (1,156 k-points, spin-polarised) on 4 vCPUs (AMD EPYC), summing to 3.7 min.", "r²SCAN single point, 5 runs (16 atoms, spin-polarised, light settings): from 6 s (294 k-points) to 20 s (392 k-points) on 16 vCPUs (AMD EPYC), summing to 61 s.", "r²SCAN relaxation (8 atoms, 507 k-points, spin-polarised, 9 steps): 27 s on 4 vCPUs (Intel Xeon 6975P-C).", "r²SCAN relaxation, 6 runs (spin-polarised): from 11 s (8 atoms, 507 k-points, 5 steps) to 26 s (16 atoms, 216 k-points, 7 steps) on 16 vCPUs (AMD EPYC), summing to 92 s.", "r²SCAN relaxation, with its SCF unconverged, 2 runs (8 atoms, 507 k-points, spin-polarised): 39 to 58 s each on 16 vCPUs (AMD EPYC).", "r²SCAN relaxation, 2 runs (8 atoms, 507 k-points, spin-polarised): 70 s (5 steps) and 3.0 min (6 steps) on 16 vCPUs (AMD EPYC).", "r²SCAN single point with band energies (8 atoms, 1,156 k-points, bands at 216 k-points, spin-polarised): 17 s on 16 vCPUs (AMD EPYC).", "The learned potential PET-MAD, first guess at the structure, which DFT may not use (8 atoms): 17 s on 4 vCPUs (Intel Xeon).", "r²SCAN single point, 12 runs (8 atoms): from 6 s (441 k-points, spin-polarised, light settings) to 2.2 min (960 k-points, spin-polarised) on 4 vCPUs, summing to 4.6 min.", "r²SCAN single point, 3 runs (spin-polarised): from 11 s (16 atoms, 294 k-points, light settings) to 8.2 min (64 atoms, 120 k-points) on 16 vCPUs (AMD EPYC), summing to 8.7 min.", "r²SCAN relaxation (8 atoms, 432 k-points, 5 steps): 9 s on 4 vCPUs (AMD EPYC).", "r²SCAN relaxation (64 atoms, 60 k-points, spin-polarised, 6 steps): 5.9 min on 16 vCPUs (AMD EPYC).", "r²SCAN single point with band energies (8 atoms, 441 k-points, bands at 164 k-points): 24 s on 4 vCPUs (AMD EPYC).", "The learned potential PET-OMat, relaxations of the shaken end members, with the choice of their supercell (64 atoms): 17 s on 4 vCPUs (Intel Xeon).", "icet and the learned potential PET-OMat, search for a special quasirandom structure, and its relaxation to start DFT from (64 atoms): 27 s on 4 vCPUs (Intel Xeon).", "Together these used 6.9 vCPU-hours.", "Its runs, timed or not, include those on its pure end members."]}}